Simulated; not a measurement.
{"formula": "VIr2Zn", "space_group": "P4/mmm", "property": "Bader charges", "method": {"name": "r²SCAN, with Bader's analysis of the density", "program": "our DFT code", "known_error": "In our tests on over 100 crystals, our DFT code's and VASP's mean charges of an element differed by 0.01 e in the median, and by about 0.3 e at most, in perchlorates, where our DFT code's match a calculation with all the electrons."}, "notes": ["A Bader charge is not an oxidation state: in a salt it's usually smaller, and in an alloy it also counts how the atoms share the space.", "Our own script averages the atoms' charges, and gives any maximum of the density on a bond between two like atoms of a non-metal or metalloid to those atoms.", "Electrons between the atoms, as in an electride, count as an atom's unless the density has a maximum there.", "The values leave out spin–orbit coupling.", "The remaining notes are on the crystal's structure and ground state.", "r²SCAN can give a metal moments that are too large, or that the real one lacks, and can choose the wrong order."], "caution": "The crystal's structure or ground state is in some doubt; see the notes after the results.", "structure": {"cell": {"a": 2.83, "c": 6.842}, "sites": [["V", "1a", 0, 0, 0], ["Ir", "2h", 0.5, 0.5, 0.2425], ["Zn", "1b", 0, 0, 0.5]], "relaxed_in": "r²SCAN", "starting_structure": "a calculated one from the Alexandria database"}, "values": {"mean_charges_e": {"V": 1.33, "Ir": -0.93, "Zn": 0.53}, "mean_basin_volumes_Å3": {"V": 8.5, "Ir": 18.0, "Zn": 10.2}}, "ground_state": {"method": "r²SCAN", "program": "our DFT code", "energy_above_hull_meV_per_atom": 14, "magnetic_order": "ferromagnetic", "kind_of_order_is_decided_in_this_method": false}, "notes_on_the_results": {"notes": ["The remaining notes are on the crystal's structure and ground state.", "The magnetic order is undecided, since the lowest states are too close to rank with confidence."]}, "run_times": {"this_property": ["Our DFT code, r²SCAN single point with Bader charges (4 atoms, 4,608 k-points, spin-polarised): 81 s on 4 vCPUs (AMD EPYC)."]}}